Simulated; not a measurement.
{"formula": "Ag3PO4", "space_group": "I-42m", "property": "band gap under pressure", "method": {"name": "r²SCAN, from cells of slightly less and more volume with the shape and atoms relaxed, at 0 K", "program": "dft", "known_error": "In our tests of r²SCAN on nine mostly stiff crystals without moments, the gap's dE/d ln V was on average 1.0 eV from the measured one and its dE/dP 7 meV per GPa, though a soft crystal's error per GPa can be many times that."}, "notes": ["The remaining notes are on the crystal's structure and ground state.", "r²SCAN puts Cu's and Ag's filled d levels too high, so such a compound's gap is typically 0.8 to 1.5 eV too narrow, and can close."], "caution": "Some of these results are doubtful; see the notes after them.", "structure": {"cell": {"a": 4.874, "c": 9.634}, "sites": [["Ag", "2a", 0, 0, 0], ["Ag", "4d", 0, 0.5, 0.25], ["P", "2b", 0, 0, 0.5], ["O", "8i", 0.1831, 0.1831, 0.4074]], "relaxed_in": "r²SCAN", "starting_structure": "a calculated one from the Open Quantum Materials Database"}, "values": {"gap_slope_with_pressure_meV_per_GPa": -8.2, "gap_slope_with_log_volume_eV": 0.74, "least_direct_gap_slope_with_log_volume_eV": 0.23, "hydrostatic_bulk_modulus_GPa": 90.6}, "ground_state": {"method": "r²SCAN", "program": "dft", "energy_above_hull_meV_per_atom": 35, "band_gap_eV": 0.45, "magnetic_order": "none"}, "notes_on_the_results": {"notes": ["With 2% less and more volume (steps of 0.02 in ln V), and the shape and atoms relaxed, the pressure changes by +1.91 and −1.72 GPa, which is a bulk modulus of 90.6 GPa. Each 1% of volume changes a by 0.36% and c by 0.29%.", "The r²SCAN gap changes by −15 meV when squeezed and by +14 meV when stretched, so dE/d ln V is 0.74 eV and dE/dP is −8.2 meV per GPa.", "The least direct gap changes by −5 meV when squeezed and by +4 meV when stretched, so its dE/d ln V is 0.23 eV and its dE/dP is −2.5 meV per GPa.", "Its elastic constants didn't settle whether the structure is mechanically stable, and these results are for it with its symmetry kept.", "A slope of under 1 eV in the volume is within the method's error, so even its sign is unsure.", "The remaining notes are on the crystal's structure and ground state.", "The crystal lies 35 meV per atom above another structure of this formula, one built by analogy with a form of Ag₃VO₄, in space group C2/c.", "Another structure of this formula, a measured one (COD 1007043) in space group P-43n, lies 23 meV per atom below the crystal."]}, "run_times": {"this_property": ["r²SCAN relaxation in a fixed cell, 5 runs (8 atoms, 400 k-points): from 11 s (1 step) to 32 s (3 steps) on 4 vCPUs (AMD EPYC), summing to 95 s.", "r²SCAN single point with band energies, 3 runs (8 atoms, 200 k-points): from 10 s (bands at 30 k-points) to 12 s (bands at 42 k-points) on 4 vCPUs (AMD EPYC), summing to 33 s.", "Together these used 8.5 vCPU-minutes."]}}